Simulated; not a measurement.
{"formula": "Ca3Ir4Ge4", "space_group": "I-43m", "property": "shifts of the vibrations at Γ with pressure", "method": {"name": "harmonic modes at Γ, from force constants by perturbation theory in r²SCAN, in cells with 2% less and more volume, with the shape and atoms relaxed", "program": "The DFT code, with our own scripts for the modes and their slopes", "known_error": "In our only test on a metal, Sb, the slope was nearly twice the measured one, while in 14 insulators without moments, half of 62 measured slopes, all under 10 cm⁻¹ per GPa, were met within 0.4."}, "notes": ["A Grüneisen parameter is −d ln ν/d ln V, and a slope is that times the frequency over the bulk modulus, both at zero pressure and 0 K.", "In our tests, two codes' Grüneisen parameters differed by up to 0.15 for lines above 170 cm⁻¹, and mostly by up to 0.4 for those from 90 to 150, and none under 90 was compared. For a line near 90 cm⁻¹ that pressure softens fast, they were −5.9 and −4.4.", "In our tests on 20 non-magnetic metals in r²SCAN, 1.5 times the k-points along each axis changed the highest line's Grüneisen parameter by 3% or less in 18, and by 10 and 14% in the other two.", "The k-points can move a metal's low modes far: in our tests a denser mesh raised one by half in one metal, and made a large imaginary one real in another.", "The values leave out spin–orbit coupling."], "caution": "Some of these results are doubtful; see the notes after them.", "values": {"highest_mode_slope_cm-1_per_GPa": 5.6, "highest_mode_gruneisen_parameter": 2.4, "least_gruneisen_parameter_of_modes_from_50_cm-1": 0.3, "modes": [{"frequency_cm-1": 75, "symmetry": "T2", "allowed_in": "Raman and infrared", "gruneisen_parameter": 2.9, "slope_cm-1_per_GPa": 1.7, "kinetic_energy_and_motion": "Ca 88%"}, {"frequency_cm-1": 101, "symmetry": "T1", "allowed_in": "neither Raman nor infrared", "gruneisen_parameter": 0.3, "slope_cm-1_per_GPa": 0.2, "kinetic_energy_and_motion": "Ir 52%, Ge 25%, Ca 22%"}, {"frequency_cm-1": 111, "symmetry": "E", "allowed_in": "Raman", "gruneisen_parameter": 0.8, "slope_cm-1_per_GPa": 0.6, "kinetic_energy_and_motion": "Ir 64%, Ge 36%"}, {"frequency_cm-1": 112, "symmetry": "A1", "allowed_in": "Raman", "gruneisen_parameter": 2.3, "slope_cm-1_per_GPa": 2.0, "kinetic_energy_and_motion": "Ir 82%, Ge 18%"}, {"frequency_cm-1": 131, "symmetry": "T1", "allowed_in": "neither Raman nor infrared", "gruneisen_parameter": 1.6, "slope_cm-1_per_GPa": 1.6, "kinetic_energy_and_motion": "Ir 47%, Ca 32%, Ge 21%"}, {"frequency_cm-1": 137, "symmetry": "T2", "allowed_in": "Raman and infrared", "gruneisen_parameter": 1.3, "slope_cm-1_per_GPa": 1.4, "kinetic_energy_and_motion": "Ge 62%, Ca 22%, Ir 15%"}, {"frequency_cm-1": 162, "symmetry": "T2", "allowed_in": "Raman and infrared", "gruneisen_parameter": 2.2, "slope_cm-1_per_GPa": 2.7, "kinetic_energy_and_motion": "Ir 97%"}, {"frequency_cm-1": 170, "symmetry": "E", "allowed_in": "Raman", "gruneisen_parameter": 1.62, "slope_cm-1_per_GPa": 2.1, "kinetic_energy_and_motion": "Ge 64%, Ir 36%; stretches Ir–Ge"}, {"frequency_cm-1": 192, "symmetry": "T1", "allowed_in": "neither Raman nor infrared", "gruneisen_parameter": 1.39, "slope_cm-1_per_GPa": 2.0, "kinetic_energy_and_motion": "Ge 54%, Ca 46%"}, {"frequency_cm-1": 234, "symmetry": "T2", "allowed_in": "Raman and infrared", "gruneisen_parameter": 1.89, "slope_cm-1_per_GPa": 3.4, "kinetic_energy_and_motion": "Ca 77%, Ge 21%"}, {"frequency_cm-1": 301, "symmetry": "T2", "allowed_in": "Raman and infrared", "gruneisen_parameter": 2.29, "slope_cm-1_per_GPa": 5.2, "kinetic_energy_and_motion": "Ge 89%; stretches Ir–Ge"}, {"frequency_cm-1": 306, "symmetry": "A1", "allowed_in": "Raman", "gruneisen_parameter": 2.4, "slope_cm-1_per_GPa": 5.6, "kinetic_energy_and_motion": "Ge 82%, Ir 18%; stretches Ir–Ge"}], "bulk_modulus_GPa": 132}, "structure": {"cell": {"a": 7.582}, "sites": [["Ca", "6b", 0, 0.5, 0.5], ["Ir", "8c", 0.1345, 0.1345, 0.1345], ["Ge", "8c", 0.3131, 0.3131, 0.3131]], "relaxed_in": "r²SCAN", "starting_structure": "a calculated one from the Materials Project"}, "ground_state": {"method": "r²SCAN", "program": "dft", "energy_above_hull_meV_per_atom": 0, "magnetic_order": "none"}, "notes_on_the_results": {"notes": ["If it's really a metal, free electrons largely hide the infrared lines.", "A separate calculation of its harmonic spectrum, by frozen waves, found no imaginary mode at its own wavevectors."]}, "run_times": {"this_property": ["r²SCAN relaxation in a fixed cell, 3 runs (11 atoms, 8×8×8 k-mesh): from 17 s (2 steps) to 2.5 min (3 steps) on 4 vCPUs, summing to 3.2 min.", "r²SCAN DFPT Γ-point phonons with their ground state (11 atoms, 8×8×8 k-mesh): 59 s on one H100 GPU.", "r²SCAN DFPT Γ-point phonons with their ground state, 2 runs (11 atoms, 8×8×8 k-mesh): 4.8 min each on 16 vCPUs (AMD EPYC).", "Together these used 2.8 vCPU-hours and 59 s of an H100."]}}